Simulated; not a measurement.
{"formula": "Cu2Al", "space_group": "P-3m1", "property": "Bader charges", "method": {"name": "r²SCAN, with Bader's analysis of the density", "program": "our DFT code", "known_error": "In our tests on over 100 crystals, our DFT code's and VASP's mean charges of an element differed by 0.01 e in the median, and by about 0.3 e at most, in perchlorates, where our DFT code's match a calculation with all the electrons."}, "notes": ["Sites are numbered by element in the order of the structure's list, and are given only where an element's atoms differ by 0.05 e or more.", "A Bader charge is not an oxidation state: in a salt it's usually smaller, and in an alloy it also counts how the atoms share the space.", "Our own script averages the atoms' charges, and gives any maximum of the density on a bond between two like atoms of a non-metal or metalloid to those atoms.", "Electrons between the atoms, as in an electride, count as an atom's unless the density has a maximum there."], "caution": "The crystal's structure or ground state is in some doubt; see the notes after the results.", "values": {"mean_charges_e": {"Cu": -0.8, "Al": 1.59}, "charges_of_unlike_sites_e": {"Cu1": -0.15, "Cu2": -0.99, "Cu3": -1.02}, "mean_basin_volumes_Å3": {"Cu": 14.8, "Al": 7.3}}, "structure": {"cell": {"a": 4.111, "c": 5.055}, "sites": [["Cu", "1a", 0, 0, 0], ["Cu", "1b", 0, 0, 0.5], ["Cu", "2d", "1/3", "2/3", 0.1772], ["Al", "2d", "1/3", "2/3", 0.6827]], "relaxed_in": "r²SCAN", "starting_structure": "a calculated one from the Alexandria database"}, "ground_state": {"method": "r²SCAN", "program": "our DFT code", "energy_above_hull_meV_per_atom": 18, "magnetic_order": "none"}, "notes_on_the_results": {"notes": ["The remaining notes are on the crystal's structure and ground state.", "The crystal's relaxation began in space group C2/m with 6 atoms in the primitive cell, and ended within 0.03 Å of the higher symmetry of space group P-3m1.", "Another structure of this formula, one built by analogy with a form of Ag₂Al, in space group Cmcm, lies 10 meV per atom below the crystal."]}, "run_times": {"this_property": ["Our DFT code, r²SCAN single point with Bader charges (6 atoms, 1,152 k-points): 44 s on 4 vCPUs (Intel Xeon)."]}}